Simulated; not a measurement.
{"formula": "Ca2SnN2", "space_group": "Cmce", "property": "optical response and colour of a metal", "method": {"name": "r²SCAN", "program": "dft", "known_error": "In our tests on 21 metals, its reflectance near 633 nm missed the measured one by 4 percentage points in the median, but by 19 to 28 in copper, TiN and AuAl₂, and in an earlier test by 38 in VN."}, "notes": ["The spectrum is that of independent particles, without local fields or spin–orbit coupling. The free electrons' damping isn't calculated, but taken as 0.1 eV. The transitions between bands are smeared by 0.1 eV, and their lifetimes, which would smooth peaks and dips, are left out.", "A reflectance is a flat surface's at normal incidence, and the colour is that of its mirror reflection in daylight. They and ε are means over polarisations. The film is free-standing and has that mean ε, and the sunlight is AM1.5G. The sphere is far smaller than the wavelength, and a value for a range is a mean over photon energy. The dip is the lowest clear local minimum from 390 to 750 nm, and its place is only rough."], "caution": "Some of these results are doubtful; see the notes after them.", "values": {"unscreened_plasma_energy_of_free_electrons_eV": null, "polarisation_of_plasmon_and_onset": "none, as they are those of the mean ε", "lowest_plasmon_eV": null, "interband_onset_eV": null, "reflectance_percent": {"450 nm": 28, "550 nm": 23, "633 nm": 20, "650 nm": 20}, "permittivity_at_633_nm": {"ε1": 7.0, "ε2": 1.5}, "dip_in_reflectance": {"wavelength_nm": 700, "reflectance_percent": 19}, "interband_ε2": {"0.5 eV": 6.8, "0.75 eV": 2.0, "1 eV": 0.81, "1.25 eV": 0.72, "1.5 eV": 1.3, "2 eV": 1.5, "3 eV": 5.6, "5 eV": 6.6}, "colour_CIELAB": {"L*": 55, "a*": 0, "b*": -8, "C*": 8}, "sunlight_absorbed_by_an_opaque_piece_percent": 69, "daylight_through_a_10_nm_film_percent": 74, "width_of_hyperbolic_range_eV": 1.19, "absorption_of_a_small_sphere_in_water_um2_per_um3": {"400 to 700 nm": 5.0, "700 to 1350 nm": 11}, "mean_interband_ε2_from_800_to_2500_nm": 1.7}, "structure": {"cell": {"a": 5.084, "b": 11.193, "c": 12.035}, "sites": [["Ca", "8f", 0, 0.0393, 0.1379], ["Ca", "8f", 0, 0.1381, 0.5462], ["Sn", "8f", 0, 0.243, 0.3146], ["N", "8f", 0, 0.062, 0.3589], ["N", "8f", 0, 0.1518, 0.9548]], "relaxed_in": "r²SCAN", "starting_structure": "a calculated one from the Materials Project"}, "ground_state": {"method": "r²SCAN", "program": "dft", "energy_above_hull_meV_per_atom": 0, "magnetic_order": "none"}, "notes_on_the_results": {"notes": ["In this method it is a semimetal, whose few free carriers depend on how the Fermi level is smeared. Their plasma energy comes out about 1.1 eV (1.7 along a, 0.2 along b and 0.6 along c), which is too rough to count as a value, and the plasmon gets none either.", "Up to 8 eV, the mean ε₂ of the transitions between bands has a local peak of 9.7 at 3.8 eV. It is already over 1 at 0.3 eV, the lowest energy that is looked at, so no onset is given. But it falls under 1 higher up. Counting only energies below 5 eV, it stays there longest from 0.93 eV, and that stretch ends at 1.40 eV.", "At 633 nm, by axis, ε is 2.5 + 1.5i along a, 9.2 + 1.3i along b and 9.4 + 1.9i along c. Depending on the polarisation, it reflects 8% along a, 26% along b and 26% along c, a contrast of 18 points.", "Between 0.5 and 5 eV, a small sphere of it in water absorbs with its most prominent peak at 1.32 eV, where its cross-section for each volume is 41 μm² per μm³ and ε is −3.4 + 1.2i for the polarisation that absorbs most. The sphere's plasmon needs ε₁ near −3.5 and a small ε₂.", "From 0.3 eV, the lowest energy that is looked at, to 1.49 eV the crystal is hyperbolic: ε₁ is negative for one polarisation and positive for another, and in both larger in size than ε₂. The loss matters least at 1.00 eV, where ε is −12 + 1.9i along a, 8.4 + 0.25i along b and 7.8 + 0.56i along c. Its upper end is set by the negative ε₁, and just beyond it ε is −1.1 + 1.2i along a.", "The remaining notes are on the crystal's structure and ground state.", "The ground state's bands, in r²SCAN, touch or overlap only slightly, and that functional can close a real gap."]}, "run_times": {"this_property": ["r²SCAN single point with independent-particle optics (20 atoms, 147 k-points, 229 bands, k·p interpolation between the k-points): 63 s on 16 vCPUs (AMD EPYC)."]}}